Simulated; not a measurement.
{"formula": "Zr4Cu3P8", "space_group": "P-4m2", "property": "orbital make-up of the electronic states", "method": {"name": "r²SCAN, with Löwdin's projections of the states", "program": "our DFT code", "known_error": "In our tests on 61 crystals, our DFT code and VASP agreed within 0.05 eV on a centre and 1 point on a share nine times in ten, but another choice of orbitals often changes a share by 10 to 60% of itself, and typically moves a centre by 0.1 eV, or by 0.3 for an early metal's d and 0.7 for a metal's p."}, "notes": ["Our DFT code projects the states on free atoms' orbitals, made orthogonal by Löwdin's method, and our own script averages over energy, so counts and shares are approximate.", "A shell's centre is the mean energy of the middle 80% of its filled states, over all its element's atoms, and its marks are the means around their 10% and 90% points. Its count includes its share of the bonds, so a formally empty shell has one too.", "Energies are from the Fermi level, and states are counted down to −12 eV, or −17 for Zr 4d and P 3p. A shell may have gaps between its marks, so its centre is a mean and needn't be a level. Weight in a distant band can pull a mark far out, and the centre too.", "Densities of states are of both spins, and are converged to about 5%, except beside narrow peaks and in dips. Those at the Fermi level are averaged over about 0.1 eV, so beside a steep edge they take in its tail.", "The rest of the states lies in shells that aren't named, such as most elements' outer s, or in no orbital, as between the atoms. Most metals' empty p shells aren't projected on, so their neighbours' counts and shares take in part of that weight."], "values": {"filled_shells": {"Zr 4d": {"electrons_per_atom": 3.1, "centre_eV": -3.8, "lower_mark_eV": null, "upper_mark_eV": -1.1}, "Cu 3d": {"electrons_per_atom": 9.7, "centre_eV": -4.03, "lower_mark_eV": -5.5, "upper_mark_eV": -2.5}, "P 3p": {"electrons_per_atom": 3.7, "centre_eV": -4.42, "lower_mark_eV": -8.0, "upper_mark_eV": -1.6}}, "states_at_the_fermi_level_per_eV_per_atom": 0.26, "mean_states_per_eV_per_atom_in_ranges_from_the_fermi_level": {"−1.5 to 0 eV": 0.24, "−0.3 to 0 eV": 0.22, "0 to 0.3 eV": 0.28, "0 to 1.5 eV": 0.39}, "shares_at_the_fermi_level_percent": {"Zr 4d": 50, "P 3p": 29, "Cu 3d": 5, "the rest": 16}, "states_at_the_fermi_level_per_eV_per_atom_of_its_element": {"Zr 4d": 0.48, "Cu 3d": 0.062, "P 3p": 0.14}}, "structure": {"cell": {"a": 3.578, "c": 18.399}, "sites": [["Zr", "2g", 0, 0.5, 0.1444], ["Zr", "2g", 0, 0.5, 0.6334], ["Cu", "1a", 0, 0, 0], ["Cu", "1b", 0.5, 0.5, 0], ["Cu", "1c", 0.5, 0.5, 0.5], ["P", "2e", 0, 0, 0.2548], ["P", "2f", 0.5, 0.5, 0.2545], ["P", "2g", 0, 0.5, 0.4212], ["P", "2g", 0, 0.5, 0.9126]], "relaxed_in": "r²SCAN", "starting_structure": "a calculated one, made by putting other elements into a structure from the Materials Project or the Crystallography Open Database and relaxing it with the learned potential PET-OMat"}, "ground_state": {"method": "r²SCAN", "program": "our DFT code", "energy_above_hull_meV_per_atom": 25, "magnetic_order": "none"}, "notes_on_the_results": {"notes": ["Part of Zr 4d lies far down, among the s bands, which pull its lower mark down to −9.5 eV, so that isn't given as a value.", "Within 1.5 eV of the Fermi level the density of states, per eV and atom and averaged over about 0.1 eV, is highest (0.68) at the upper end of that range. Within 1.5 eV of the Fermi level it is lowest (0.18) at −0.40 eV."]}, "run_times": {"this_property": ["Our DFT code, r²SCAN single point with density of states (15 atoms, 300 k-points, 1,296-point k-mesh for the density of states): 32 s on 16 vCPUs (AMD EPYC)."]}}